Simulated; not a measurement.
{"formula": "Ho4Si2O7S3", "space_group": "I4_1/amd", "property": "orbital make-up of the electronic states", "method": {"name": "r²SCAN, with Löwdin's projections of the states", "program": "our DFT code", "known_error": "In our tests on 61 crystals, our DFT code and VASP agreed within 0.05 eV on a centre and 1 point on a share nine times in ten, but another choice of orbitals often changes a share by 10 to 60% of itself, and typically moves a centre by 0.1 eV, or by 0.3 for an early metal's d and 0.7 for a metal's p."}, "notes": ["Our DFT code projects the states on free atoms' orbitals, made orthogonal by Löwdin's method, and our own script averages over energy, so counts and shares are approximate.", "A shell's centre is the mean energy of the middle 80% of its filled states, over all its element's atoms, and its marks are the means around their 10% and 90% points. Its count includes its share of the bonds, so a formally empty shell has one too.", "What a shell has below the lowest energy that is counted, as in the 2s bands of N, O and F, is left out, so its count can be short.", "Energies are from the valence-band top, and states are counted down to −12 eV. A shell may have gaps between its marks, so its centre is a mean and needn't be a level. Weight in a distant band can pull a mark far out, and the centre too.", "The shares of the highest filled and the lowest empty state are means over any states that are degenerate with them. Those within 0.3 eV can differ, since a flatter band nearby can outweigh that state.", "The rest of the states lies in shells that aren't named, such as most elements' outer s, or in no orbital, as between the atoms. Most metals' empty p shells aren't projected on, so their neighbours' counts and shares take in part of that weight.", "The d shell of Ho is wide enough to take in part of the neighbours' states, so its weight in the filled states can be too high.", "The remaining notes are on the crystal's structure and ground state.", "Ho is calculated as trivalent, with its 4f electrons held in the core, so their moment and levels are left out. Its PAW file is pslibrary's, regenerated with an added f projector that was set by agreement with VASP.", "The gap in r²SCAN is usually too narrow, but the 4f levels that are left out, above all Pr's and Tb's, can really lie inside a wide gap, and make the real one narrower still."], "structure": {"origin_choice": 2, "cell": {"a": 11.603, "c": 13.541}, "sites": [["Ho", "16g", 0.1723, 0.4223, 0.875], ["Ho", "16h", 0, 0.0135, 0.3406], ["Si", "16h", 0, 0.1246, 0.0959], ["O", "8e", 0, 0.25, 0.1488], ["O", "16h", 0, 0.0166, 0.1737], ["O", "32i", 0.1234, 0.1087, 0.0413], ["S", "4a", 0, 0.75, 0.125], ["S", "4b", 0, 0.25, 0.375], ["S", "16f", 0.3539, 0, 0]], "relaxed_in": "r²SCAN", "starting_structure": "a measured one from the Crystallography Open Database"}, "values": {"filled_shells": {"Ho 5d": {"electrons_per_atom": 1.4, "centre_eV": -4.07, "lower_mark_eV": -9.5, "upper_mark_eV": -1.2}, "Si 3p": {"electrons_per_atom": 0.9, "centre_eV": -6.43, "lower_mark_eV": -8.3, "upper_mark_eV": -4.5}, "O 2p": {"electrons_per_atom": 5.0, "centre_eV": -4.8, "lower_mark_eV": -7.4, "upper_mark_eV": -2.9}, "S 3p": {"electrons_per_atom": 4.8, "centre_eV": -1.71, "lower_mark_eV": -3.5, "upper_mark_eV": -0.5}}, "shares_within_0.3_eV_of_the_valence_band_top_percent": {"S 3p": 80, "O 2p": 12, "Ho 5d": 5, "Si 3p": 1, "the rest": 2}, "shares_within_0.3_eV_of_the_conduction_band_bottom_percent": {"Ho 5d": 79, "O 2p": 3, "S 3p": 2, "Si 3p": 1, "the rest": 15}, "shares_of_the_highest_filled_state_percent": {"S 3p": 90, "O 2p": 5, "Ho 5d": 3, "the rest": 1}, "shares_of_the_lowest_empty_state_percent": {"Ho 5d": 81, "O 2p": 4, "the rest": 15}}, "ground_state": {"method": "r²SCAN", "program": "our DFT code", "energy_above_hull_meV_per_atom": 0, "magnetic_order_without_4f_moments": "none"}, "run_times": {"this_property": ["Our DFT code, r²SCAN single point with density of states (64 atoms, 3×3×3 k-mesh, 7×7×7 k-mesh for the density of states): 2.4 min on 16 vCPUs (AMD EPYC)."]}}